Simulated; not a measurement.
{"material": "amorphous Si₆₆Ba₃₄ oxide", "nominal_atomic_percent": {"Ba": 12.78, "O": 62.41, "Si": 24.81}, "how_its_cells_were_made": "The learned potential PET-MAD-S 1.6 cooled 6 melts of about 101 atoms (starting temperature 4000 to 4400 K) at 88 to 96 K/ps, with its pressure corrected to DFT's, to 45% of their starting temperature, and then to 300 K in a few ps. VASP, in r²SCAN+rVV10 without spin, then relaxed each glass's atoms and volume at 0 K. Springs kept the hot anions from pairing. So fast a quench leaves more disorder than a real glass has, and the composition may really crystallise or unmix.", "cell": "Number 4 of 6. One cell's values scatter about the glass's.", "atoms_in_the_cell": {"Ba": 13, "O": 63, "Si": 25}, "structure": {"method": "A learned potential's quench, last relaxed in r²SCAN+rVV10 by our DFT code.", "cubic_cell_side_angstrom": 11.746, "positions_angstrom": {"Ba": [[10.97, 1.25, 9.79], [9.38, 8.27, 8.11], [1.28, 9.5, 0.05], [3.34, 6.0, 1.18], [2.63, 1.13, 6.42], [2.59, 6.96, 8.01], [11.21, 8.38, 4.13], [1.51, 4.69, 4.69], [6.19, 7.98, 4.68], [5.51, 10.0, 8.3], [3.32, 1.62, 10.51], [4.07, 0.98, 2.45], [7.01, 11.43, 11.43]], "O": [[3.27, 11.48, 8.45], [3.65, 8.83, 5.26], [5.81, 3.1, 3.35], [8.33, 7.64, 0.35], [10.72, 9.66, 6.28], [1.43, 4.76, 7.41], [10.83, 7.63, 1.22], [5.84, 10.48, 5.69], [5.9, 1.02, 9.35], [0.14, 4.0, 9.82], [7.0, 8.05, 7.32], [4.67, 10.95, 0.57], [6.34, 6.19, 9.17], [3.81, 6.32, 10.17], [1.54, 7.12, 5.43], [7.63, 0.56, 6.39], [5.42, 2.04, 0.48], [11.06, 0.31, 0.71], [9.71, 9.87, 0.35], [8.51, 3.27, 6.17], [8.78, 7.21, 4.19], [6.16, 8.84, 1.35], [6.96, 4.11, 1.2], [7.83, 4.78, 3.64], [2.1, 8.87, 3.47], [8.46, 1.42, 8.75], [11.53, 5.29, 0.27], [0.84, 11.04, 7.59], [10.46, 8.09, 10.38], [4.49, 9.92, 2.96], [6.66, 9.03, 10.53], [8.22, 2.34, 2.66], [6.74, 3.31, 8.18], [10.08, 5.1, 5.15], [8.2, 10.58, 8.41], [10.72, 3.85, 7.5], [10.16, 0.3, 7.29], [4.9, 6.59, 6.9], [5.35, 4.3, 10.84], [0.13, 0.24, 5.31], [9.59, 0.74, 4.2], [0.05, 1.66, 2.93], [5.35, 1.36, 5.34], [3.54, 3.06, 4.67], [7.46, 5.56, 6.96], [11.01, 2.71, 5.16], [11.01, 10.37, 2.68], [1.03, 2.22, 8.2], [10.1, 5.48, 2.56], [1.9, 0.98, 1.12], [3.5, 8.55, 0.86], [7.04, 0.22, 3.81], [2.85, 11.4, 4.38], [2.17, 3.99, 11.62], [0.9, 6.18, 2.51], [8.73, 11.67, 1.85], [2.02, 9.19, 9.22], [5.93, 6.65, 11.7], [7.45, 2.73, 10.69], [11.69, 2.68, 0.37], [3.63, 6.55, 3.79], [5.9, 3.88, 5.82], [1.26, 11.52, 10.17]], "Si": [[11.31, 6.1, 1.65], [9.81, 8.23, 0.05], [0.61, 4.03, 11.4], [6.28, 3.28, 11.71], [11.09, 1.3, 4.35], [8.56, 0.17, 7.66], [7.22, 3.62, 2.71], [6.78, 8.05, 0.02], [10.06, 3.73, 6.04], [0.51, 3.74, 8.2], [5.31, 5.89, 10.38], [5.11, 2.92, 4.83], [9.16, 5.71, 3.88], [1.88, 10.75, 8.88], [4.64, 9.54, 1.34], [3.26, 9.93, 4.05], [0.4, 1.41, 1.32], [6.45, 0.14, 5.36], [6.33, 6.62, 7.59], [8.38, 0.82, 3.16], [2.71, 7.64, 4.49], [7.05, 2.11, 9.21], [10.17, 10.92, 1.5], [11.31, 11.09, 6.6], [7.18, 3.99, 6.79]]}}, "density": {"method": "The volume that VASP's r²SCAN+rVV10 gave after the learned potential's quench.", "known_error": "It was 4% from the measured density (root mean square) in 45 oxide glasses and dense films.", "g_per_cm3": 3.58}, "thermal_conductivity": {"method": "Calculated by the harmonic theory of Allen and Feldman, in r²SCAN+rVV10 without spin, by our plane-wave PAW DFT code. That relaxed the cell's atoms again at its volume, to 0.003 eV/Å, and found its force constants by perturbation theory, at 500 eV and Γ. They were interpolated to 4×4×4 wavevectors, with the long-ranged forces of the Born charges. A mode's diffusivity sums its couplings to the others by the heat flux, and we gave that sum's delta function a Gaussian's standard deviation of 1.3 meV, which is four spacings of the lower half of the modes. The modes have Bose–Einstein statistics, and the structure is frozen at every temperature. Anharmonicity, the long free paths of sound waves, any electrons' heat and a film's interfaces are left out.", "known_error": "It usually reads low, and it failed its check on films. For about 55 bulk oxide glasses at room temperature, it gave a median 0.8 of the measured value, and 0.65 to 1.1 for eight in ten. About a quarter of those were measured as diffusivities, which we multiplied by our own heat capacities. For 19 oxide and nitride films the median was 0.8 too, but that range was 0.5 to 1.6, and it predicted the changes between one laboratory's films no better than assuming none. In–Zn and In–Ga–Zn oxides read 0.45 to 0.75, and no oxide of Hf or Zr could be checked. Other temperatures are nearly unchecked, and the cold values can be much lower still, as Si₃N₄'s was at 100 K.", "cautions": ["Some of these results are doubtful; see the notes after them."], "at_300_k_w_per_m_k": 0.519, "along_x_y_and_z_at_300_k_w_per_m_k": [0.405, 0.485, 0.668], "by_temperature_w_per_m_k": {"100 K": 0.31, "150 K": 0.391, "200 K": 0.447, "250 K": 0.488, "300 K": 0.519, "400 K": 0.563, "500 K": 0.592, "600 K": 0.611}, "notes_on_the_results": {"cautions": ["In this cell, some interpolated modes away from Γ are imaginary, and are left out.", "It had an imaginary mode of 9.1 cm⁻¹ at Γ, and was pushed along that and relaxed again."]}}, "dielectric_response": {"method": "Perturbation theory in r²SCAN+rVV10 by our DFT code, on a shifted 2×2×2 mesh, with the ions' part from the harmonic modes at Γ. One soft mode can dominate that part in a cell.", "known_error": "These weren't themselves checked against measurements. In 356 oxide cells both constants were a median 2% above those of a method in VASP, whose static constant erred by about 25% against measured oxides. That one was 1.6 to 1.8 times too high for five of nine films with much La or Zr, and only 0.4 to 0.6 of the four highest measured constants, those of Nb₂O₅, SrTa₂O₆, LaLuO₃ and a bismuth borate.", "electronic_dielectric_constant": 2.58, "static_dielectric_constant": 14.9, "mean_born_charges_e": {"Ba": 2.58, "O": -1.77, "Si": 3.12}}, "run_times": ["r²SCAN+rVV10 relaxation, perturbation theory with a field and Allen–Feldman sums in our DFT code (101 atoms): 1,163 s on 16 vCPUs (AMD EPYC)."]}